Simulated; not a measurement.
{"formula": "HfNiGa", "space_group": "P-62m", "property": "surface energy and work function", "of": {"face": "(1 1 -2 0)", "terminations": ["half a plane of Ga, with 2 Ga at 0.75 Å beneath it as cut", "half a plane of Ga, with 2 Hf at 0.41 Å beneath it as cut"]}, "method": {"name": "r²SCAN on a slab", "program": "dft", "known_error": "In our r²SCAN tests, work functions were 0.2 eV too low on average and up to 0.7 (37 faces of 16 crystals), and five elements' mean surface energies within 21% of measurement; compounds' are untested."}, "notes": ["The slab has no spin, so any moment that Ni would take up at the face is left out.", "The surface stress is rough: in our test on one face of a metal, it went from 0.8 to 1.9 N/m with the mesh and the thickness.", "The cut leaves half of one plane on each side, and a face that ends in a whole plane can have very different values.", "The slab's two sides differ, so its energy and stress are their means, and any pair of numbers is in the order of the terminations.", "The slab is bare and stoichiometric. A learned potential (PET-OMat) chose its cut and starting positions, from which r²SCAN relaxed it, with its middle held. A reconstruction may have been missed, and no other thickness was tried.", "The values leave out spin–orbit coupling."], "structure": {"cell": {"a": 6.822, "c": 3.386}, "sites": [["Hf", "3f", 0.4018, 0, 0], ["Ni", "1a", 0, 0, 0], ["Ni", "2d", "1/3", "2/3", 0.5], ["Ga", "3g", 0.7396, 0, 0.5]], "relaxed_in": "r²SCAN", "starting_structure": "a calculated one from the Materials Project", "slab": {"atoms": 72, "thickness_A": 13.6, "surface_cell": {"a": 6.77, "b": 11.82, "gamma": 90.0}}}, "values": {"mean_surface_energy_J_per_m2": 2.32, "work_function_eV": [4.26, 3.41], "mean_tensile_surface_stress_averaged_over_directions_N_per_m": 1.3, "outer_atoms_move_out_from_slab_middle_A": [{"Ga": -0.22}, {"Ga": -0.13}]}, "ground_state": {"method": "r²SCAN", "program": "dft", "energy_above_hull_meV_per_atom": 0, "magnetic_order": "none"}, "notes_on_the_results": {"notes": ["The cut breaks 27.5 Hf–Ga (2.86 to 2.94 Å), 12.5 Hf–Ni (2.68 to 2.74 Å) and 10.0 Ni–Ga (2.45 to 2.56 Å) bonds per nm², for the two new faces together.", "Another cut of this face gives 2.22 J/m², as the mean of its two sides."]}, "run_times": {"this_property": ["The learned potential PET-OMat, first guess at the structure, which DFT may not use (9 atoms): 9 s on 4 vCPUs (Intel Xeon).", "The learned potential PET-OMat, screening and relaxations of candidate slabs, 3 runs (at most 112 atoms): from 69 s (1 face) to 5.4 min (9 faces) on 16 vCPUs (AMD EPYC), summing to 8.3 min.", "r²SCAN relaxation in a fixed cell, 4 runs (cell with vacuum): from 63 s (27 atoms, 66 k-points, 5 steps) to 3.9 min (72 atoms, 24 k-points, 6 steps) on 16 vCPUs, summing to 9.6 min.", "r²SCAN relaxation in a fixed cell (36 atoms, 44 k-points, cell with vacuum, 5 steps): 6.0 min on 4 vCPUs (Intel Xeon 6975P-C).", "r²SCAN single point, 5 runs: from 67 s (9 atoms, 1,520 k-points) to 7.3 min (45 atoms, 64 k-points, cell with vacuum) on 4 vCPUs, summing to 21 min.", "r²SCAN single point, 5 runs: from 66 s (18 atoms, 704 k-points) to 4.1 min (72 atoms, 40 k-points, cell with vacuum) on 16 vCPUs (AMD EPYC), summing to 12 min.", "Together these used 9.7 vCPU-hours.", "These runs were for 5 cuts of its faces together."]}}